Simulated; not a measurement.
{"formula": "CaMg4Pd2", "space_group": "P4_2/mnm", "property": "Bader charges", "method": {"name": "r²SCAN, with Bader's analysis of the density", "program": "our DFT code", "known_error": "In our tests on over 100 crystals, our DFT code's and VASP's mean charges of an element differed by 0.01 e in the median, and by about 0.3 e at most, in perchlorates, where our DFT code's match a calculation with all the electrons."}, "notes": ["A Bader charge is not an oxidation state: in a salt it's usually smaller, and in an alloy it also counts how the atoms share the space.", "Our own script averages the atoms' charges, and gives any maximum of the density on a bond between two like atoms of a non-metal or metalloid to those atoms.", "Electrons between the atoms, as in an electride, count as an atom's unless the density has a maximum there."], "values": {"mean_charges_e": {"Ca": 1.41, "Mg": 1.33, "Pd": -3.36}, "mean_basin_volumes_Å3": {"Ca": 15.7, "Mg": 8.7, "Pd": 48.4}}, "structure": {"cell": {"a": 8.166, "c": 4.414}, "sites": [["Ca", "2a", 0, 0, 0], ["Mg", "8i", 0.1659, 0.5854, 0], ["Pd", "4f", 0.2674, 0.2674, 0]], "relaxed_in": "r²SCAN", "starting_structure": "a calculated one from the Alexandria database"}, "ground_state": {"method": "r²SCAN", "program": "our DFT code", "energy_above_hull_meV_per_atom": 29, "magnetic_order": "none"}, "run_times": {"this_property": ["Our DFT code, r²SCAN single point with Bader charges (14 atoms, 300 k-points): 46 s on 4 vCPUs (Intel Xeon)."]}}